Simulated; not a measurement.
{"formula": "Ag3Au2Zn8", "space_group": "R-3m", "property": "Bader charges", "method": {"name": "r²SCAN, with Bader's analysis of the density", "program": "our DFT code", "known_error": "In our tests on over 100 crystals, our DFT code's and VASP's mean charges of an element differed by 0.01 e in the median, and by about 0.3 e at most, in perchlorates, where our DFT code's match a calculation with all the electrons."}, "notes": ["Sites are numbered by element in the order of the structure's list, and are given only where an element's atoms differ by 0.05 e or more.", "A Bader charge is not an oxidation state: in a salt it's usually smaller, and in an alloy it also counts how the atoms share the space.", "Our own script averages the atoms' charges, and gives any maximum of the density on a bond between two like atoms of a non-metal or metalloid to those atoms.", "Electrons between the atoms, as in an electride, count as an atom's unless the density has a maximum there.", "The values leave out spin–orbit coupling."], "structure": {"cell": {"a": 4.991, "c": 28.927}, "sites": [["Ag", "3a", 0, 0, 0], ["Ag", "6c", 0, 0, 0.1835], ["Au", "6c", 0, 0, 0.3605], ["Zn", "6c", 0, 0, 0.2747], ["Zn", "18h", 0.1656, 0.8344, 0.1038]], "relaxed_in": "r²SCAN", "starting_structure": "a calculated one from the Alexandria database"}, "values": {"mean_charges_e": {"Ag": -0.11, "Au": -0.61, "Zn": 0.19}, "charges_of_unlike_sites_e": {"Ag1": 0.19, "Ag2": -0.26, "Zn1": 0.38, "Zn2": 0.13}, "mean_basin_volumes_Å3": {"Ag": 18.4, "Au": 21.4, "Zn": 13.7}}, "ground_state": {"method": "r²SCAN", "program": "our DFT code", "energy_above_hull_meV_per_atom": 89, "magnetic_order": "none"}, "run_times": {"this_property": ["Our DFT code, r²SCAN single point with Bader charges (13 atoms, 400 k-points): 72 s on 4 vCPUs (Intel Xeon)."]}}